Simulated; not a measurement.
{"formula": "Sr6IrZn", "space_group": "C2/m", "property": "relaxed structure and formation energy", "method": {"name": "r²SCAN+rVV10", "program": "our DFT code", "known_error": "On layered crystals in our tests, it missed measured formation enthalpies by 0.08 eV per atom and volumes by 1.9% on average."}, "notes": ["A learned potential took the relaxation's first steps, and DFT finished it. No distortion of lower symmetry was looked for, except any that an order of spins or orbitals brings, so the crystal may be unstable against one.", "The values with spin–orbit coupling rest on a further run, with no atom moved. All the others leave it out. In our tests on six compounds, our DFT code and VASP differed by 0.01 eV per atom on average in the coupling's effect on the formation energy.", "The hull is built from a list of measured and predicted phases of these elements, in the same method. Most of those were relaxed by a learned potential and then loosely by DFT, which in a few left the potential's cell as it was.", "In our tests the cohesive energies of 22 transition metals missed by 0.4 eV per atom on average, and a compound carries its elements' errors in proportion.", "The states at the Fermi level are averaged over about 0.1 eV.", "A label such as Sr1 counts that element's sites, in the structure's order.", "Our list of phases has no other structure of this formula, so none was compared."], "caution": "Some of these results are doubtful; see the notes after them.", "structure": {"cell": {"a": 7.578, "b": 12.935, "c": 7.52, "beta": 106.99}, "sites": [["Sr", "4i", 0.2487, 0, 0.77], ["Sr", "8j", 0.2226, 0.1593, 0.2401], ["Ir", "2a", 0, 0, 0], ["Zn", "2d", 0, 0.5, 0.5]], "relaxed_in": "r²SCAN+rVV10", "before_relaxation": {"source": "a calculated one from the Alexandria database", "space_group": "C2/m", "cell": {"a": 7.643, "b": 12.943, "c": 7.581, "beta": 106.81}, "sites": [["Sr", "4i", 0.2488, 0, 0.7696], ["Sr", "8j", 0.2222, 0.16, 0.2388], ["Ir", "2a", 0, 0, 0], ["Zn", "2d", 0, 0.5, 0.5]]}}, "values": {"formation_energy_eV_per_atom": -0.089, "energy_above_hull_meV_per_atom": 71, "cohesive_energy_eV_per_atom": 2.71, "band_gap_eV": 0.0, "states_at_fermi_level_per_eV_per_atom": 0.7, "unenhanced_sommerfeld_coefficient_mJ_per_K2_per_mol_of_atoms": 1.66, "density_g_per_cm3": 3.69, "volume_Å3_per_atom": 44.06, "magnetic_order": "none", "formation_energy_with_spin_orbit_eV_per_atom": -0.072, "band_gap_with_spin_orbit_eV": 0.0, "states_at_fermi_level_with_spin_orbit_per_eV_per_atom": 0.72, "dimensions_of_bonding": 2, "is_polar": false, "nearest_neighbours_Å": {"Sr–Ir": 2.91, "Sr–Zn": 3.16}, "neighbours": {"Sr1": "1 Ir at 2.91 Å and 1 Zn at 3.16 Å (Ir–Sr–Zn 177°)", "Sr2": "1 Ir at 2.93 Å and 1 Zn at 3.18 Å (Ir–Sr–Zn 95°)", "Ir": "6 Sr (2 at 2.91 and 4 at 2.93 Å) [octahedron]", "Zn": "6 Sr (2 at 3.16 and 4 at 3.18 Å) [octahedron, angles 81 to 99°]"}, "lowest_mixture_of_other_formulas": [{"formula": "Sr6Ir", "space_group": "Pnma", "share_of_atoms": 0.438, "formation_energy_eV_per_atom": -0.128, "structure_is_from": "Alexandria"}, {"formula": "Sr3IrZn2", "space_group": "Pnma", "share_of_atoms": 0.375, "formation_energy_eV_per_atom": -0.276, "structure_is_from": "Alexandria"}, {"formula": "Sr", "share_of_atoms": 0.188}], "energy_above_that_mixture_meV_per_atom": 71}, "notes_on_the_results": {"notes": ["The strongest bonds, judged by their lengths, form layers, and the shortest contact between those is Sr–Sr at 4.41 Å.", "The formation energy is relative to fcc Sr (ferromagnetic in r²SCAN+rVV10, unlike the real metal; the moments lower it by about 8 meV per atom), fcc Ir and hcp Zn.", "No moments survive from a start with parallel spins.", "The Sr–Sr contact of 4.41 Å isn't counted as a bond, but is at most 5% longer than the bonds in Sr metal, so the crystal's bonding may well be three-dimensional after all."]}, "run_times": {"relaxation_and_ground_state": ["The learned potential PET-MAD, first guess at the structure, which DFT may not use (8 atoms): 11 s on 4 vCPUs (AMD EPYC).", "Our DFT code, r²SCAN+rVV10 single point, 2 runs (8 atoms): 14 s (96 k-points, light settings) and 58 s (3×3×3 k-mesh, spin-polarised) on 4 vCPUs (AMD EPYC).", "Our DFT code, r²SCAN+rVV10 single point (8 atoms, 96 k-points, spin-polarised, light settings): 15 s on 16 vCPUs (AMD EPYC).", "Our DFT code, r²SCAN+rVV10 relaxation, 2 runs (8 atoms): 62 s (256 k-points, 6 steps) and 79 s (5×5×5 k-mesh, 8 steps) on 16 vCPUs (AMD EPYC).", "Our DFT code, r²SCAN+rVV10 single point with band energies (8 atoms, 135 k-points, bands at 192 k-points): 13 s on 16 vCPUs (AMD EPYC).", "Our DFT code, r²SCAN+rVV10 single point with density of states (8 atoms, 63 k-points, 504-point k-mesh for the density of states): 12 s on 16 vCPUs (AMD EPYC).", "Our DFT code, r²SCAN+rVV10+SOC single point with density of states (8 atoms, 63 k-points, 504-point k-mesh for the density of states): 2.5 min on 16 vCPUs (Intel Xeon).", "Together these used 95 vCPU-minutes."]}}